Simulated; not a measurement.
{"formula": "Rb4Y3PuTe8", "space_group": "R-3m", "property": "refractive index and optical absorption", "method": {"name": "r²SCAN+rVV10 by independent particles, moved to HSE06's gap, without excitons, local fields, phonons or spin–orbit coupling", "program": "dft", "known_error": "We have no test on magnets, and in our tests on 54 other crystals with direct gaps over 1.2 eV, it missed the refractive index measured below the gap by 3% on average."}, "notes": ["Spin–orbit coupling, which is left out, splits a partly filled f shell, and may change the gap and this spectrum markedly.", "The onsets share the error of HSE06's gap. We have no test on such magnets, and in our tests on four magnetic dioxides of actinides HSE06 missed the measured gap by 0.3 eV on average.", "The remaining notes are on the crystal's structure and ground state.", "A partly filled 5f shell has several states in r²SCAN, and a calculation can end in one that is up to 0.1 eV per atom above the lowest, with another gap and another ranking of the magnetic orders.", "With moments on an open 5f shell, the gap in r²SCAN+rVV10 was typically one to two thirds of HSE06's in our tests, both without spin–orbit coupling, which may narrow them.", "r²SCAN+rVV10 can choose the wrong magnetic order, or give one to a crystal that really has none."], "caution": "Some of these results are doubtful; see the notes after them.", "values": {"refractive_index_at_long_wavelengths": 2.36, "electronic_permittivity": 5.59, "refractive_index_at_589_nm": 2.57, "refractive_index_at_589_nm_by_polarisation": {"across c": 2.65, "along c": 2.4}, "birefringence_at_long_wavelengths": 0.154, "birefringence_at_589_nm": 0.248, "abbe_number": null, "onset_of_direct_absorption_at_1_per_μm_eV": 2.42, "onset_above_band_gap_eV": 0.47, "onset_of_direct_absorption_at_10_per_μm_eV": 3.27, "direct_absorption_at_589_nm_per_μm": 0.17, "efficiency_of_an_ideal_solar_cell_0.5_μm_thick_by_direct_absorption_percent": 11.8}, "structure": {"cell": {"a": 9.043, "c": 25.248}, "sites": [["Rb", "3a", 0, 0, 0], ["Rb", "9e", 0.5, 0, 0], ["Y", "9d", 0.5, 0, 0.5], ["Pu", "3b", 0, 0, 0.5], ["Te", "6c", 0, 0, 0.2339], ["Te", "18h", 0.1643, 0.8357, 0.0991]], "relaxed_in": "r²SCAN+rVV10", "starting_structure": "a calculated one from the Alexandria database"}, "ground_state": {"method": "r²SCAN+rVV10", "program": "dft", "energy_above_hull_meV_per_atom": 0, "magnetic_order": "antiferromagnetic", "kind_of_order_is_decided_in_this_method": false}, "notes_on_the_results": {"notes": ["Every transition is moved up by 1.02 eV, which makes the least direct gap 1.95 eV, as in HSE06. That is also its band gap. The calculated cell, of 32 atoms, is nearly 8 copies of a smaller one, whose bands it folds together, so the least direct gap here may be an indirect gap of that smaller cell.", "The transition across r²SCAN+rVV10's least direct gap is forbidden or nearly so: its Kane energy 2|p|²/m is under 0.01 eV. The first transition at that point whose mean Kane energy is 1 eV or more lies 1.18 eV higher.", "Direct absorption that is under 1 per μm, but can still matter in a thick piece, begins at the least direct gap of 1.95 eV.", "Some polarisation reaches 1 per μm at 2.38 eV, and at 2.71 eV all of them do, a spread of 0.34 eV. By axis, it is first reached at 2.38 eV across c and 2.71 eV along c. In between, the strongest absorption falls back to 1.0 per μm, at 2.50 eV.", "Up to 9 eV, the mean ε₂, smoothed by 0.1 eV, has peaks of 7.6 at 4.0 eV, 7.8 at 6.1 eV and 7.9 at 6.9 eV.", "Light of 589 nm lies above the direct gap, so the index there is the real part of a complex one, which we haven't tested and which can change fast with the wavelength. The mean index rises by 0.2021 from 656 to 486 nm, for an Abbe number of 7.8, which doesn't count, since the crystal absorbs at or near those wavelengths.", "Sunlight (AM1.5G) offers 15.7 mA/cm² above the band gap of 1.95 eV, of which a film 500 nm thick on a mirror, with no reflection at its front, absorbs 7.9. With only the radiative loss of a perfect absorber with that gap, a film's efficiency would be 11.8%. That is as uncertain as the absorption near the edge.", "The shift exceeds the gap that it corrects, so the strength of the absorption near the edge is uncertain. Where that absorption is strong, the index is uncertain too, even at long wavelengths. In a magnet one shift for all transitions is crude, and those within an ion's own shell, which colour many such crystals, are missing. Its magnetic order, with its orbitals, has less symmetry than the given structure, and so adds to any difference between polarisations. Domains, or warmth, would average that part out. With Pu, spin–orbit coupling could lower the edge by anything from almost nothing to about 1.2 eV, and no value from this spectrum is corrected for that. If p, d or f levels of Pu and Te form a band edge, spin–orbit coupling mixes them, which can brighten a weak or forbidden transition, though not one that parity forbids, and can shrink the spread between polarisations. r²SCAN+rVV10 misplaces the f levels of Pu, so the transitions from or to them are unreliable.", "The order of its spins splits polarisations that the given structure makes alike, so the spread of the onsets is unsure, and the birefringence may owe something to that order.", "The remaining notes are on the crystal's structure and ground state.", "The ground state's moments on plutonium are the spins alone, without the orbital moments that spin–orbit coupling brings. The real moments on plutonium, and their order, may be quite different, or they may vanish.", "The magnetic order is undecided, since the lowest states are too close to rank with confidence.", "The gap depends on the order: in r²SCAN+rVV10 and on the same k-points, another state, with a net moment of 5.0 μB per formula unit, has a gap that is 0.17 eV narrower.", "In its magnetic order, a distortion strains the crystal by up to 0.3%, which is averaged out in the structure that is given."]}, "run_times": {"this_property": ["HSE06 single point with band energies, 2 runs (32 atoms, 4 k-points, bands at 5 k-points, spin-polarised): 39 to 55 min each on 32 vCPUs (Intel Xeon).", "PBEsol+U single point, 2 runs (32 atoms, 3 k-points, spin-polarised): 28 to 45 s each on 4 vCPUs (AMD EPYC).", "PBEsol+U search for the lowest filling of the orbitals (32 atoms, 3 k-points, spin-polarised, light settings): 8.4 min on 4 vCPUs (AMD EPYC).", "r²SCAN+rVV10 single point with independent-particle optics, 2 runs (32 atoms, 32 k-points, spin-polarised): 7.8 min (1 k-point for the optics, 108 empty bands) and 3.5 h (254 empty bands, k·p interpolation between the k-points) on 16 vCPUs (Intel Xeon).", "Together these used 108 vCPU-hours."]}}